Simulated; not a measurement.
{"material": "amorphous SiO₂/largely crystalline HfO₂ with an oxide layer of Th, at 10.9×10¹⁴ cations/cm²", "family": "thinner and thicker dipole layers between amorphous silica and largely crystalline hafnia", "design": {"dopant": "Th", "codopant": null, "share": 50, "cations": 12}, "added_cations_1e14_per_cm2": {"Th": 10.88}, "method": "Learned potentials made this structure. NEP89 quenched the two films, and PET-MAD relaxed them, and then, with every mass set to 25 u, melted the middle of the stack at 5000 K, held it at 3200 K for 4.5 ps, cooled it to 1400 K in 9 ps and then to 100 K, and relaxed it. r²SCAN at 500 eV (PAW, Γ point, dipole correction) then relaxed it for up to 12 steps, towards 0.12 eV/Å. Atoms tagged 0 stayed where the potentials put them, and those tagged 2 moved as one body. The undoped stacks' and crystalline oxides' values were calculated beforehand in the DFT code, with the same PAW files. A threshold shift is the vacuum step of a blank, which is the same stack with a layer of HfO₂, less this stack's. The blank's layer has as many cations as this one. What HSE06 adds to the blank is taken from a blank with eight. No cell was tested for whether bonds still join the silica to the hafnia.", "check_against_measurements": "At this dose the method failed its check. With La, Al and Y, mean shifts from the blank were 0.37 V off, where predicting no shift gives 0.29, though the three came out in the measured order. From the stack with no layer, which wasn't the check's zero, they were 0.20 V off. The measured values were interpolated or scaled from other doses, and the other elements and quantities are unchecked at this one. No measured shift was compared for Th.", "limits": "There is no silicon channel, gate metal or fixed charge, and the layer was put at the interface by hand. The potentials have no explicit long-range electrostatics. PET-MAD's energies favour large dipoles more than r²SCAN's do, so it probably exaggerates differences between layers. The slab's free faces can set its gap. The melt's height is fixed by an assumed volume for each oxide, which the added thickness mostly repeats.", "note": "This is one small glass. Its step scatters from glass to glass by 0.6 to 1.2 V, depending on the layer, so only the mean of many is a prediction. A state's shares are as the DFT code divides it among the atoms, and another division would give other shares.", "zero_of_the_shifts": "The blank only adds HfO₂ to HfO₂, which should shift nothing, yet its vacuum step lies 0.41 ± 0.05 V from that of the stack with no layer, for an unknown cause. So the zero of these shifts is unsure by about that much, and those from the blank were mostly more negative than the measured ones.", "threshold_shift_of_all_cells_V": {"mean": -0.515, "standard_error": 0.069, "cells": 127, "mean_from_the_stack_with_no_layer": -0.105}, "r2SCAN": {"vacuum_step_hafnia_less_silica_eV": -0.525, "slab_gap_eV": 3.692, "highest_filled_state_shares": {"Si": 0.0, "O": 0.96, "Hf": 0.04, "Th": 0.0}, "lowest_empty_state_shares": {"Si": 0.03, "O": 0.45, "Hf": 0.01, "Th": 0.51}, "threshold_shift_V": -1.388, "largest_force_left_eV_per_angstrom": 0.118, "dopants": {"Th": {"effective_coordination_number": 5.21, "oxygen_bond_angstrom": 2.327, "share_of_its_oxygens_on_Si": 0.41, "share_of_its_oxygens_on_Hf": 0.57}}, "Si_O_Si_bridges": 38, "oxygens_on_one_Si": 20, "O_O_bonds": 0}, "structure_from_the_learned_potentials": {"cell_angstrom": [10.5, 10.5, 31.0], "elements": "Si O Si O O O O O O Si O O O O Si Si O Si O Si O O O O Si O Si Si O O Si O O Si Si Si O O O Si O Si O O O Si Si Si Si O O O O O O O O O O O Si Si O O Si O O Si O O O O O O O Hf Hf O O Hf O O O Hf O O Hf O Hf O O Hf O Hf O O Hf Hf O O Hf O O Hf O O O O Hf Hf Hf O O O O O Hf O Hf O O O O O O O O Hf Hf O O O Hf Hf Hf O O O O O O Hf Hf O O Th Th O Th Th O O O Th O O O O O Th Th O O O O O O Th O Th O O Th Th O O Th O O O", "tags": "000101000011010100011110011110011111011001010010000110010001110111100011112121111121212121212111112212112121222211122122222112111221221212221222111111111111111111111111111111111111", "positions_angstrom": [[9.522, 5.212, 6.284], [1.116, 10.161, 7.494], [8.882, 2.516, 6.277], [10.402, 7.373, 10.622], [2.77, 6.05, 5.451], [9.029, 4.116, 10.035], [8.828, 3.955, 5.5], [6.67, 3.954, 8.85], [2.35, 8.626, 5.569], [1.227, 9.735, 5.904], [0.492, 4.54, 19.462], [8.711, 5.941, 12.224], [7.623, 1.512, 6.01], [4.348, 8.282, 9.928], [9.323, 7.994, 6.223], [3.448, 4.42, 9.011], [2.025, 3.406, 5.189], [4.542, 7.228, 8.734], [2.175, 1.933, 7.239], [2.694, 0.618, 11.246], [5.457, 0.281, 13.962], [0.189, 1.395, 8.909], [1.507, 10.39, 12.023], [5.944, 7.46, 7.916], [6.15, 8.318, 6.536], [6.128, 2.298, 10.914], [7.128, 5.423, 15.228], [9.628, 8.05, 9.298], [2.636, 0.61, 9.611], [8.635, 5.38, 7.651], [1.447, 2.0, 5.782], [5.51, 8.078, 12.277], [8.732, 1.452, 10.367], [8.894, 7.281, 11.376], [9.296, 2.846, 11.021], [1.914, 3.512, 11.5], [1.71, 0.561, 5.061], [4.283, 3.084, 9.249], [3.038, 7.777, 12.279], [3.375, 7.465, 6.019], [9.518, 6.581, 5.441], [9.169, 0.186, 15.225], [7.717, 8.217, 6.116], [4.34, 5.746, 9.389], [3.365, 7.484, 7.645], [2.111, 4.739, 6.165], [4.495, 0.002, 15.256], [8.258, 4.146, 8.626], [6.875, 0.624, 7.176], [3.033, 4.495, 7.46], [9.944, 7.774, 7.729], [5.237, 2.545, 17.862], [0.357, 3.04, 11.483], [5.924, 9.937, 6.628], [8.842, 2.826, 7.875], [9.811, 9.613, 9.634], [4.935, 7.755, 5.564], [0.576, 4.932, 6.663], [10.242, 9.147, 5.535], [8.171, 7.499, 9.891], [9.291, 0.534, 9.12], [5.822, 2.64, 9.36], [5.98, 1.523, 8.168], [8.519, 8.527, 12.359], [4.2, 8.637, 11.492], [2.254, 4.306, 10.116], [8.73, 5.883, 15.432], [1.67, 0.915, 8.392], [10.326, 1.927, 5.905], [8.086, 10.448, 8.021], [2.04, 4.519, 12.782], [2.8, 9.705, 18.256], [10.286, 6.983, 20.526], [7.902, 10.036, 19.357], [1.528, 4.553, 25.934], [4.135, 8.784, 19.875], [8.533, 5.998, 24.404], [2.941, 7.255, 20.713], [8.45, 0.751, 22.226], [6.845, 6.905, 21.684], [6.908, 1.83, 20.35], [5.418, 10.467, 16.615], [6.776, 2.162, 23.928], [10.116, 1.684, 21.601], [1.521, 2.11, 25.871], [8.582, 5.972, 22.306], [3.277, 3.405, 25.51], [1.481, 5.898, 22.304], [6.778, 3.412, 25.515], [4.591, 3.381, 21.943], [5.031, 9.804, 25.931], [3.314, 1.613, 21.719], [10.275, 7.405, 23.913], [3.381, 5.199, 21.634], [4.723, 3.811, 13.64], [1.414, 0.948, 22.299], [6.873, 10.234, 21.13], [8.892, 8.101, 19.548], [6.781, 10.132, 24.117], [8.534, 9.81, 25.928], [9.941, 7.544, 16.315], [3.281, 4.876, 24.119], [7.894, 3.575, 18.163], [6.525, 2.981, 21.891], [10.278, 10.131, 24.107], [5.593, 8.621, 21.25], [3.276, 2.155, 23.923], [7.125, 6.932, 19.672], [5.031, 0.747, 24.408], [10.281, 8.659, 25.497], [1.529, 0.744, 24.396], [10.27, 2.159, 23.917], [4.429, 7.324, 18.362], [2.969, 9.892, 21.098], [8.102, 8.579, 21.462], [8.529, 2.117, 25.88], [5.031, 5.995, 24.407], [2.834, 2.18, 11.71], [3.282, 8.658, 25.501], [6.791, 7.41, 23.922], [3.284, 7.404, 23.918], [3.283, 10.128, 24.11], [5.025, 4.556, 25.939], [8.98, 6.493, 17.955], [5.261, 10.48, 19.27], [1.53, 7.362, 25.866], [5.233, 0.89, 22.231], [2.3, 3.541, 19.181], [10.264, 5.169, 21.444], [8.541, 7.366, 25.879], [6.78, 4.883, 24.125], [2.864, 4.614, 17.387], [8.529, 0.751, 24.402], [1.53, 5.99, 24.4], [3.933, 0.959, 17.943], [5.024, 2.113, 25.884], [0.134, 9.532, 20.222], [5.036, 7.363, 25.877], [8.53, 4.56, 25.935], [10.28, 4.877, 24.114], [5.038, 6.094, 22.328], [6.786, 8.66, 25.507], [10.276, 3.406, 25.506], [1.532, 9.804, 25.921], [0.828, 6.207, 16.911], [10.095, 4.956, 13.612], [9.81, 4.512, 17.558], [9.109, 0.893, 16.705], [1.319, 8.42, 21.714], [1.442, 9.032, 13.804], [2.08, 3.482, 21.309], [3.27, 1.803, 19.729], [9.77, 8.859, 17.846], [6.983, 8.892, 13.812], [0.154, 0.202, 14.618], [7.987, 0.664, 14.194], [3.67, 9.108, 14.982], [8.708, 9.046, 15.35], [2.052, 2.141, 17.578], [2.886, 7.223, 16.876], [6.517, 2.362, 13.156], [6.366, 6.533, 14.258], [4.035, 10.248, 11.604], [1.196, 8.642, 16.103], [6.695, 4.683, 20.866], [7.351, 3.965, 14.564], [0.247, 7.086, 14.143], [2.723, 3.5, 15.575], [3.27, 5.919, 14.985], [0.573, 0.123, 18.252], [3.506, 1.25, 15.654], [0.515, 3.852, 15.384], [7.136, 1.32, 18.119], [6.033, 5.038, 18.731], [9.257, 3.438, 21.616], [8.575, 3.079, 12.44], [4.305, 5.898, 13.136], [6.288, 5.43, 16.591], [3.835, 4.772, 19.738], [10.492, 1.733, 19.633]]}, "structure_after_r2SCAN": {"cell_angstrom": [10.5, 10.5, 31.0], "elements": "Si O Si O O O O O O Si O O O O Si Si O Si O Si O O O O Si O Si Si O O Si O O Si Si Si O O O Si O Si O O O Si Si Si Si O O O O O O O O O O O Si Si O O Si O O Si O O O O O O O Hf Hf O O Hf O O O Hf O O Hf O Hf O O Hf O Hf O O Hf Hf O O Hf O O Hf O O O O Hf Hf Hf O O O O O Hf O Hf O O O O O O O O Hf Hf O O O Hf Hf Hf O O O O O O Hf Hf O O Th Th O Th Th O O O Th O O O O O Th Th O O O O O O Th O Th O O Th Th O O Th O O O", "tags": "000101000011010100011110011110011111011001010010000110010001110111100011112121111121212121212111112212112121222211122122222112111221221212221222111111111111111111111111111111111111", "positions_angstrom": [[9.522, 5.212, 6.284], [1.116, 10.161, 7.494], [8.882, 2.516, 6.277], [10.355, 7.315, 10.593], [2.77, 6.05, 5.451], [9.044, 4.095, 10.022], [8.828, 3.955, 5.5], [6.67, 3.954, 8.85], [2.35, 8.626, 5.569], [1.227, 9.735, 5.904], [0.526, 4.367, 19.342], [8.569, 5.912, 12.132], [7.623, 1.512, 6.01], [4.362, 8.319, 9.881], [9.323, 7.994, 6.223], [3.442, 4.421, 9.013], [2.025, 3.406, 5.189], [4.542, 7.228, 8.734], [2.175, 1.933, 7.239], [2.662, 0.582, 11.198], [5.445, 0.185, 13.753], [0.188, 1.386, 8.905], [1.426, 10.362, 11.876], [5.944, 7.46, 7.916], [6.15, 8.318, 6.536], [6.12, 2.278, 10.885], [7.077, 5.398, 15.104], [9.607, 8.043, 9.292], [2.68, 0.621, 9.565], [8.635, 5.38, 7.651], [1.447, 2.0, 5.782], [5.484, 8.048, 12.221], [8.7, 1.418, 10.325], [8.835, 7.263, 11.339], [9.293, 2.794, 10.97], [1.895, 3.456, 11.483], [1.71, 0.561, 5.061], [4.283, 3.094, 9.237], [2.986, 7.719, 12.151], [3.375, 7.465, 6.019], [9.518, 6.581, 5.441], [9.198, 0.175, 15.106], [7.717, 8.217, 6.116], [4.323, 5.753, 9.404], [3.365, 7.484, 7.645], [2.111, 4.739, 6.165], [4.438, -0.128, 15.01], [8.258, 4.146, 8.626], [6.875, 0.624, 7.176], [3.033, 4.495, 7.46], [9.944, 7.774, 7.729], [5.277, 2.314, 17.618], [0.356, 2.958, 11.413], [5.924, 9.937, 6.628], [8.842, 2.826, 7.875], [9.835, 9.597, 9.622], [4.935, 7.755, 5.564], [0.576, 4.932, 6.663], [10.242, 9.147, 5.535], [8.129, 7.538, 9.85], [9.295, 0.507, 9.108], [5.818, 2.64, 9.347], [5.98, 1.523, 8.168], [8.528, 8.529, 12.31], [4.173, 8.612, 11.454], [2.249, 4.29, 10.12], [8.634, 5.944, 15.317], [1.67, 0.915, 8.392], [10.326, 1.927, 5.905], [8.086, 10.448, 8.021], [1.994, 4.423, 12.783], [2.86, 9.432, 18.022], [10.331, 6.813, 20.389], [7.923, 9.87, 19.249], [1.59, 4.306, 25.747], [4.239, 8.574, 19.681], [8.595, 5.751, 24.217], [2.987, 7.093, 20.512], [8.548, 0.531, 22.056], [6.892, 6.692, 21.531], [6.958, 1.65, 20.231], [5.386, 10.221, 16.34], [6.838, 1.915, 23.741], [10.197, 1.486, 21.428], [1.584, 1.862, 25.684], [8.623, 5.75, 22.136], [3.339, 3.158, 25.323], [1.555, 5.656, 22.119], [6.84, 3.165, 25.328], [4.654, 3.144, 21.776], [5.093, 9.556, 25.744], [3.376, 1.343, 21.516], [10.337, 7.158, 23.726], [3.439, 4.921, 21.473], [4.732, 3.75, 13.576], [1.473, 0.673, 22.12], [6.935, 10.04, 21.032], [8.924, 7.948, 19.422], [6.843, 9.885, 23.93], [8.596, 9.563, 25.741], [9.918, 7.467, 16.193], [3.343, 4.629, 23.932], [7.896, 3.449, 17.996], [6.598, 2.838, 21.739], [10.34, 9.884, 23.92], [5.651, 8.421, 21.08], [3.338, 1.908, 23.736], [7.15, 6.781, 19.521], [5.093, 0.5, 24.221], [10.343, 8.412, 25.31], [1.591, 0.496, 24.209], [10.332, 1.912, 23.73], [4.51, 7.083, 18.202], [3.069, 9.719, 20.87], [8.15, 8.377, 21.343], [8.591, 1.87, 25.693], [5.093, 5.747, 24.22], [2.826, 2.137, 11.689], [3.344, 8.41, 25.314], [6.853, 7.163, 23.735], [3.347, 7.156, 23.731], [3.345, 9.881, 23.923], [5.087, 4.308, 25.752], [8.974, 6.379, 17.826], [5.299, 10.294, 19.033], [1.593, 7.115, 25.679], [5.28, 0.63, 22.062], [2.301, 3.307, 19.015], [10.318, 4.982, 21.284], [8.603, 7.119, 25.692], [6.842, 4.636, 23.938], [2.755, 4.424, 17.253], [8.591, 0.503, 24.215], [1.592, 5.742, 24.213], [4.0, 0.757, 17.74], [5.086, 1.865, 25.697], [0.195, 9.371, 20.06], [5.098, 7.116, 25.69], [8.592, 4.313, 25.748], [10.342, 4.63, 23.927], [5.075, 5.871, 22.146], [6.848, 8.413, 25.32], [10.338, 3.159, 25.319], [1.594, 9.556, 25.734], [0.829, 6.175, 16.798], [9.924, 4.862, 13.541], [9.838, 4.416, 17.441], [9.198, 0.832, 16.607], [1.409, 8.252, 21.528], [1.299, 8.935, 13.624], [2.125, 3.208, 21.145], [3.328, 1.587, 19.527], [9.744, 8.754, 17.714], [6.963, 8.832, 13.78], [0.14, 0.226, 14.419], [7.946, 0.676, 14.183], [3.597, 8.999, 14.723], [8.766, 9.036, 15.216], [2.076, 1.911, 17.387], [2.862, 7.178, 16.742], [6.495, 2.316, 13.118], [6.291, 6.495, 14.155], [3.982, 10.212, 11.586], [1.15, 8.623, 15.94], [6.74, 4.515, 20.696], [7.459, 3.989, 14.402], [0.179, 6.976, 14.011], [2.661, 3.375, 15.411], [3.245, 5.842, 14.896], [0.643, -0.057, 18.08], [3.511, 1.152, 15.392], [0.4, 3.772, 15.299], [7.211, 1.192, 18.032], [6.009, 4.96, 18.576], [9.326, 3.233, 21.464], [8.579, 3.013, 12.384], [4.254, 5.853, 13.05], [6.184, 5.273, 16.409], [3.86, 4.521, 19.577], [10.567, 1.58, 19.453]]}, "run_times": ["melt and quench of 2 cells with the learned potential PET-MAD, 64 runs (180 atoms): 2,198 to 5,347 s each on 4 vCPUs (AMD EPYC, Intel Xeon).", "r²SCAN relaxation, 127 runs (180 atoms): 214 to 1,680 s each on 16 vCPUs (AMD EPYC, Intel Xeon).", "HSE06 single point, 4 runs (180 atoms): 546 to 1,137 s each on 16 vCPUs (AMD EPYC, Intel Xeon)."]}